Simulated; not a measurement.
{"material": "amorphous SiO₂/largely crystalline HfO₂ with an oxide layer of 75% Dy and 25% Gd", "family": "dipole layers between amorphous silica and largely crystalline hafnia", "design": {"dopant": "Gd", "codopant": "Dy", "share": 75}, "added_cations_1e14_per_cm2": {"Dy": 5.44, "Gd": 1.81}, "method": "Learned potentials made this structure. NEP89 quenched the two films, and PET-MAD relaxed them, and then, with every mass set to 25 u, melted the middle of the stack at 5000 K, held it at 3200 K for 4.5 ps, cooled it to 1400 K in 9 ps and then to 100 K, and relaxed it. r²SCAN in VASP at 420 eV (PAW, Γ point, dipole correction) then relaxed it for up to 12 steps, towards 0.12 eV/Å. Atoms tagged 0 stayed where the potentials put them, and those tagged 2 moved as one body. A threshold shift is the vacuum step of a blank, which is the same stack with a layer of HfO₂, less this stack's. The learned potential is poor for open 4f shells, so it melted Y in place of Dy, and only the DFT relaxation tells the two apart. There Dy is trivalent, with its 4f electrons held in the core, so their levels are left out of the gap. The learned potential is poor for open 4f shells, so it melted Y in place of Gd, and only the DFT relaxation tells the two apart. There Gd is trivalent, with its 4f electrons held in the core, so their levels are left out of the gap. Our DFT code has no PAW file of Eu, Gd or Yb with 4f in the core, so VASP calculated these cells. The undoped ones are our DFT code's.", "check_against_measurements": "This method missed its check: for six elements, differences between mean shifts were 0.32 V off, where 0.25 was allowed and predicting no change gives 0.44. That supports a large change's direction, and not its size. The other quantities are unchecked. Measured with Dy alone, in other stacks: about −0.25 V from a 1 nm cap, of which an unknown share reached the interface (Van Elshocht et al., Journal of Vacuum Science and Technology B 27, 209, 2009). Measured with Gd alone, in other stacks: about −0.35 V from a cap of unknown dose, though +0.11 V without the gate's silicon overlayer (Caraveo-Frescas et al., Applied Physics Letters, 2012).", "limits": "There is no silicon channel, gate metal or fixed charge, and the layer was put at the interface by hand. The potentials have no explicit long-range electrostatics. PET-MAD's energies favour large dipoles more than r²SCAN's do, so it probably exaggerates differences between layers. The slab's free faces can set its gap. The melt's height is fixed by an assumed volume for each oxide, which the added thickness mostly repeats.", "note": "This is one small glass. Its step scatters from glass to glass by 0.6 to 1.2 V, depending on the layer, so only the mean of many is a prediction. A state's shares are of its weight inside VASP's PAW spheres, and another division would give other shares.", "caution": "Some of these results are doubtful; see the notes after them.", "zero_of_the_shifts": "The blank only adds HfO₂ to HfO₂, which should shift nothing, yet its vacuum step lies 0.26 ± 0.05 V from that of the stack with no layer, for an unknown cause. So the zero of these shifts is unsure by about that much, and those from the blank were mostly more negative than the measured ones.", "threshold_shift_of_all_cells_V": {"mean": -0.451, "standard_error": 0.075, "cells": 128, "mean_from_the_stack_with_no_layer": -0.186}, "r2SCAN": {"vacuum_step_hafnia_less_silica_eV": -1.441, "slab_gap_eV": 3.429, "highest_filled_state_shares": {"O": 0.98, "Si": 0.01, "Hf": 0.0, "Dy": 0.01, "Gd": 0.0}, "lowest_empty_state_shares": {"O": 0.15, "Si": 0.0, "Hf": 0.85, "Dy": 0.01, "Gd": 0.0}, "threshold_shift_V": -0.399, "largest_force_left_eV_per_angstrom": 0.076, "dopants": {"Dy": {"effective_coordination_number": 5.36, "oxygen_bond_angstrom": 2.264, "share_of_its_oxygens_on_Si": 0.59, "share_of_its_oxygens_on_Hf": 0.45}, "Gd": {"effective_coordination_number": 4.74, "oxygen_bond_angstrom": 2.265, "share_of_its_oxygens_on_Si": 0.56, "share_of_its_oxygens_on_Hf": 0.33}}, "Si_O_Si_bridges": 39, "oxygens_on_one_Si": 18, "O_O_bonds": 0}, "structure_from_the_learned_potentials": {"cell_angstrom": [10.5, 10.5, 29.0], "elements": "O Si O Si O O Si Si O Si O Si O O O O Si O O O O Si Si O O O Si O O O O O Si O O O O Si O O O O Si O O Si Si Si O O O Si O O Si O O O O O O Si Si O O O O O Si Si Si Si O Hf O O Hf O O O Hf Hf O O O Hf O Hf O Hf O O Hf O O O O Hf O O O O O Hf Hf O O Hf Hf O O Hf Hf O Hf O O Hf O O O O O O O O Hf O Hf O Hf O O O O O O Hf O O O Hf Hf Hf Dy O Gd O O O O Dy O Gd O O Dy Dy O O Dy O O Dy", "tags": "00111000011111000101011110011001010101110110101111110011011000000000001111222222211212111121222212111111212122222222212111122221112212121111211111111111111111111111", "positions_angstrom": [[10.264, 2.8, 5.291], [2.263, 7.018, 6.836], [3.943, 5.058, 12.294], [6.216, 2.178, 14.575], [3.897, 7.425, 10.622], [3.798, 2.827, 8.081], [10.419, 5.594, 7.331], [8.931, 3.667, 5.8], [3.517, 6.931, 5.833], [4.992, 8.212, 11.484], [4.351, 0.988, 9.95], [4.123, 2.608, 9.652], [2.625, 10.114, 15.108], [2.52, 9.73, 17.765], [2.628, 7.058, 8.416], [5.298, 7.05, 7.657], [6.586, 6.3, 8.249], [7.783, 1.817, 14.917], [7.691, 7.498, 8.314], [8.736, 6.901, 10.701], [1.378, 5.684, 6.653], [0.105, 0.512, 12.311], [2.289, 9.081, 16.292], [9.181, 2.452, 9.77], [0.738, 0.01, 10.924], [4.754, 1.205, 6.139], [3.985, 2.627, 6.476], [5.43, 3.319, 10.103], [1.601, 4.001, 12.74], [5.816, 10.239, 8.11], [1.142, 0.468, 5.922], [6.194, 7.201, 11.92], [9.658, 3.0, 8.362], [5.676, 9.414, 10.685], [2.437, 2.69, 5.928], [2.426, 2.47, 17.212], [10.167, 6.987, 8.108], [7.856, 7.066, 12.088], [2.881, 3.115, 10.613], [6.505, 10.177, 18.034], [7.506, 3.908, 5.014], [1.353, 8.146, 10.368], [5.753, 0.183, 9.676], [3.308, 9.922, 7.232], [8.326, 8.378, 12.898], [5.055, 7.336, 6.069], [0.55, 9.416, 9.752], [9.018, 7.539, 9.201], [6.429, 5.76, 9.726], [7.517, 3.034, 11.843], [9.488, 9.046, 9.573], [2.639, 4.432, 11.541], [1.452, 8.335, 6.328], [1.031, 9.946, 8.328], [2.466, 7.036, 9.995], [7.107, 0.92, 10.17], [5.306, 8.948, 5.846], [1.999, 5.621, 10.627], [7.914, 5.741, 13.008], [5.923, 6.235, 5.204], [10.247, 4.506, 8.514], [1.723, 9.815, 6.906], [6.281, 4.722, 5.775], [6.855, 5.044, 7.264], [4.933, 3.802, 5.847], [8.547, 2.899, 7.183], [9.44, 5.187, 6.11], [0.447, 2.175, 7.776], [0.943, 2.064, 6.207], [4.836, 10.209, 6.804], [1.624, 2.769, 13.794], [8.131, 1.961, 10.888], [0.589, 2.866, 15.006], [2.483, 9.567, 19.7], [0.748, 6.443, 23.923], [0.743, 8.885, 23.984], [9.498, 2.497, 23.562], [2.494, 6.492, 21.964], [4.244, 6.442, 23.921], [2.495, 1.245, 21.98], [2.494, 7.738, 23.553], [3.88, 3.191, 16.154], [6.006, 6.927, 18.075], [9.494, 9.217, 22.171], [5.929, 3.716, 14.295], [5.997, 2.497, 23.562], [5.545, 6.44, 15.219], [5.982, 0.802, 19.719], [3.291, 7.775, 16.03], [0.469, 2.575, 17.043], [5.992, 6.496, 21.963], [0.706, 5.209, 20.247], [0.747, 5.079, 22.446], [2.495, 3.963, 22.165], [7.746, 8.885, 23.986], [0.746, 3.641, 23.98], [7.801, 0.2, 20.452], [9.495, 7.741, 23.554], [8.826, 6.904, 15.759], [4.239, 10.414, 20.32], [7.714, 4.774, 20.142], [5.136, 2.515, 19.39], [0.131, 4.506, 17.229], [9.579, 7.933, 20.107], [4.245, 10.331, 22.462], [3.157, 2.429, 14.308], [9.498, 6.493, 21.967], [9.497, 4.683, 18.974], [7.746, 10.333, 22.464], [5.997, 3.967, 22.167], [7.746, 1.199, 23.939], [2.496, 2.494, 23.562], [0.745, 10.331, 22.463], [9.499, 3.963, 22.163], [7.749, 5.079, 22.444], [0.749, 1.198, 23.939], [4.243, 8.883, 23.982], [9.5, 0.857, 19.548], [4.246, 1.197, 23.938], [10.25, 2.733, 19.092], [4.413, 5.472, 20.247], [7.923, 4.411, 17.456], [9.563, 1.085, 17.302], [5.996, 9.221, 22.175], [7.749, 3.642, 23.977], [5.996, 1.249, 21.98], [5.994, 7.739, 23.553], [10.228, 10.065, 13.546], [7.572, 0.921, 16.842], [1.206, 7.932, 19.937], [4.245, 5.079, 22.445], [2.494, 9.218, 22.171], [5.103, 4.385, 17.309], [9.496, 1.244, 21.981], [0.733, 0.035, 20.304], [7.744, 6.444, 23.917], [3.181, 5.027, 15.575], [2.429, 6.263, 19.88], [2.674, 6.051, 17.947], [9.354, 9.402, 18.785], [4.245, 3.64, 23.978], [6.465, 3.849, 18.792], [4.486, 6.3, 16.904], [5.65, 7.19, 20.052], [1.203, 6.164, 16.33], [7.505, 2.034, 18.672], [7.416, 5.295, 15.205], [1.364, 1.424, 12.854], [0.792, 8.429, 16.25], [1.353, 6.74, 14.165], [7.945, 9.726, 15.744], [3.527, 6.604, 13.905], [3.81, 7.95, 19.813], [10.108, 8.021, 14.373], [9.094, 1.071, 11.962], [4.214, 8.7, 12.839], [7.941, 8.176, 17.469], [3.583, 0.31, 13.429], [7.536, 7.884, 20.073], [9.476, 6.686, 18.593], [7.881, 10.396, 13.643], [5.746, 0.954, 13.577], [5.55, 1.853, 16.078], [6.136, 4.665, 11.528]]}, "structure_after_r2SCAN": {"cell_angstrom": [10.5, 10.5, 29.0], "elements": "O Si O Si O O Si Si O Si O Si O O O O Si O O O O Si Si O O O Si O O O O O Si O O O O Si O O O O Si O O Si Si Si O O O Si O O Si O O O O O O Si Si O O O O O Si Si Si Si O Hf O O Hf O O O Hf Hf O O O Hf O Hf O Hf O O Hf O O O O Hf O O O O O Hf Hf O O Hf Hf O O Hf Hf O Hf O O Hf O O O O O O O O Hf O Hf O Hf O O O O O O Hf O O O Hf Hf Hf Dy O Gd O O O O Dy O Gd O O Dy Dy O O Dy O O Dy", "tags": "00111000011111000101011110011001010101110110101111110011011000000000001111222222211212111121222212111111212122222222212111122221112212121111211111111111111111111111", "positions_angstrom": [[10.264, 2.8, 5.291], [2.263, 7.018, 6.836], [4.01, 5.056, 12.198], [6.425, 2.228, 14.389], [3.916, 7.438, 10.631], [3.798, 2.827, 8.081], [10.419, 5.594, 7.331], [8.931, 3.667, 5.8], [3.517, 6.931, 5.833], [5.081, 8.228, 11.401], [4.4, 0.982, 9.997], [4.164, 2.606, 9.644], [2.803, 10.236, 14.847], [2.846, 9.908, 17.515], [2.628, 7.058, 8.416], [5.298, 7.05, 7.657], [6.586, 6.3, 8.249], [8.004, 1.924, 14.706], [7.691, 7.498, 8.314], [8.77, 6.858, 10.643], [1.378, 5.684, 6.653], [0.2, 0.597, 12.237], [2.558, 9.22, 16.066], [9.174, 2.505, 9.776], [0.796, 0.055, 10.856], [4.754, 1.205, 6.139], [3.985, 2.627, 6.476], [5.498, 3.289, 10.071], [1.624, 4.063, 12.673], [5.816, 10.239, 8.11], [1.142, 0.468, 5.922], [6.241, 7.2, 11.906], [9.658, 3.0, 8.362], [5.802, 9.36, 10.56], [2.437, 2.69, 5.928], [2.809, 2.675, 16.972], [10.167, 6.987, 8.108], [7.917, 7.05, 12.032], [2.929, 3.123, 10.594], [6.874, 10.368, 17.862], [7.506, 3.908, 5.014], [1.369, 8.161, 10.379], [5.808, 0.195, 9.659], [3.308, 9.922, 7.232], [8.433, 8.366, 12.8], [5.055, 7.336, 6.069], [0.558, 9.421, 9.746], [9.029, 7.545, 9.178], [6.414, 5.772, 9.727], [7.509, 2.994, 11.882], [9.496, 9.048, 9.581], [2.673, 4.46, 11.491], [1.452, 8.335, 6.328], [1.031, 9.946, 8.328], [2.483, 7.055, 9.991], [7.159, 0.92, 10.153], [5.306, 8.948, 5.846], [2.017, 5.633, 10.581], [8.0, 5.708, 12.907], [5.923, 6.235, 5.204], [10.247, 4.506, 8.514], [1.723, 9.815, 6.906], [6.281, 4.722, 5.775], [6.855, 5.044, 7.264], [4.933, 3.802, 5.847], [8.547, 2.899, 7.183], [9.44, 5.187, 6.11], [0.447, 2.175, 7.776], [0.943, 2.064, 6.207], [4.836, 10.209, 6.804], [1.757, 2.815, 13.69], [8.154, 1.973, 10.89], [0.746, 2.863, 14.914], [2.922, 9.753, 19.442], [1.197, 6.662, 23.641], [1.192, 9.104, 23.703], [9.946, 2.716, 23.28], [2.942, 6.711, 21.683], [4.692, 6.661, 23.64], [2.943, 1.464, 21.699], [2.942, 7.957, 23.272], [4.241, 3.368, 15.86], [6.394, 7.069, 17.815], [9.943, 9.436, 21.89], [5.96, 3.747, 14.155], [6.445, 2.716, 23.28], [5.8, 6.59, 14.986], [6.378, 1.067, 19.494], [3.587, 7.935, 15.826], [0.854, 2.7, 16.916], [6.44, 6.715, 21.682], [1.135, 5.435, 20.0], [1.196, 5.298, 22.164], [2.943, 4.182, 21.883], [8.194, 9.104, 23.705], [1.194, 3.86, 23.699], [8.215, 0.442, 20.183], [9.943, 7.96, 23.273], [9.048, 7.005, 15.584], [4.669, 10.608, 20.058], [8.107, 4.996, 19.926], [5.482, 2.784, 19.273], [0.483, 4.617, 17.019], [10.058, 8.04, 19.845], [4.694, 10.55, 22.181], [3.321, 2.54, 14.123], [9.946, 6.712, 21.686], [9.849, 4.831, 18.737], [8.195, 10.552, 22.183], [6.445, 4.186, 21.886], [8.195, 1.418, 23.658], [2.944, 2.714, 23.281], [1.194, 10.55, 22.181], [9.947, 4.182, 21.881], [8.197, 5.298, 22.162], [1.197, 1.417, 23.657], [4.692, 9.102, 23.701], [9.937, 0.987, 19.327], [4.695, 1.416, 23.656], [10.608, 2.901, 18.912], [4.876, 5.677, 19.969], [8.303, 4.598, 17.313], [9.888, 1.244, 17.15], [6.445, 9.44, 21.893], [8.197, 3.861, 23.695], [6.444, 1.468, 21.699], [6.443, 7.958, 23.272], [10.335, 10.136, 13.456], [7.899, 1.1, 16.659], [1.654, 8.126, 19.691], [4.693, 5.298, 22.164], [2.943, 9.436, 21.89], [5.512, 4.57, 17.014], [9.944, 1.463, 21.7], [1.194, 0.235, 20.043], [8.192, 6.663, 23.636], [3.494, 5.198, 15.398], [2.86, 6.454, 19.636], [3.048, 6.196, 17.73], [9.805, 9.546, 18.6], [4.693, 3.859, 23.697], [6.758, 4.103, 18.607], [4.816, 6.487, 16.684], [6.089, 7.409, 19.777], [1.543, 6.287, 16.166], [7.757, 2.29, 18.38], [7.638, 5.359, 15.128], [1.476, 1.493, 12.733], [1.076, 8.52, 16.07], [1.645, 6.81, 13.992], [8.237, 9.861, 15.61], [3.789, 6.709, 13.726], [4.243, 8.143, 19.508], [10.358, 8.054, 14.183], [9.174, 1.112, 11.906], [4.344, 8.82, 12.727], [8.324, 8.342, 17.296], [3.758, 0.44, 13.18], [7.983, 8.045, 19.767], [9.935, 6.827, 18.327], [8.011, 10.371, 13.542], [5.913, 0.974, 13.45], [5.821, 1.939, 15.929], [6.166, 4.647, 11.525]]}, "notes_on_the_results": {"known_limit": "Where our DFT code holds a lanthanide's 4f shell in the core, it uses pslibrary's PAW files with an added f projector. That projector was set by agreement with VASP, so a repeat in VASP isn't wholly independent. "}, "run_times": ["melt and quench of 2 cells with the learned potential PET-MAD, 64 runs (164 atoms): 3,601 to 6,739 s each on 4 vCPUs (AMD EPYC).", "r²SCAN relaxation in VASP, 128 runs (164 atoms): 1,107 to 6,938 s each on 16 vCPUs (AMD EPYC, Intel Xeon).", "HSE06 single point in VASP, 4 runs (164 atoms): 1,391 to 2,169 s each on 16 vCPUs (AMD EPYC, Intel Xeon)."]}